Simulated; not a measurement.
{"material": "amorphous SiO₂/largely crystalline HfO₂ with an oxide layer of 50% Mo and 50% P", "family": "dipole layers between amorphous silica and largely crystalline hafnia", "design": {"dopant": "Mo", "codopant": "P", "share": 50}, "added_cations_1e14_per_cm2": {"Mo": 3.63, "P": 3.63}, "method": "Learned potentials made this structure. NEP89 quenched the two films, and PET-MAD relaxed them, and then, with every mass set to 25 u, melted the middle of the stack at 5000 K, held it at 3200 K for 4.5 ps, cooled it to 1400 K in 9 ps and then to 100 K, and relaxed it. r²SCAN at 500 eV (PAW, Γ point, dipole correction) then relaxed it for up to 12 steps, towards 0.12 eV/Å. Atoms tagged 0 stayed where the potentials put them, and those tagged 2 moved as one body. The undoped stacks' and crystalline oxides' values were calculated beforehand in the DFT code, with the same PAW files. A threshold shift is the vacuum step of a blank, which is the same stack with a layer of HfO₂, less this stack's. In trials with P alone, no chain of bonds joined the silica to the hafnia in 3 of 16 cells. The shift of such a cell is that of two separate faces with the oxide between them, and not of a bonded gate stack.", "check_against_measurements": "This method missed its check: for six elements, differences between mean shifts were 0.32 V off, where 0.25 was allowed and predicting no change gives 0.44. That supports a large change's direction, and not its size. The other quantities are unchecked. No measured shift was compared for Mo. No measured shift was compared for P.", "limits": "There is no silicon channel, gate metal or fixed charge, and the layer was put at the interface by hand. The potentials have no explicit long-range electrostatics. PET-MAD's energies favour large dipoles more than r²SCAN's do, so it probably exaggerates differences between layers. The slab's free faces can set its gap. The melt's height is fixed by an assumed volume for each oxide, which the added thickness mostly repeats.", "note": "This is one small glass. Its step scatters from glass to glass by 0.6 to 1.2 V, depending on the layer, so only the mean of many is a prediction. A state's shares are as the DFT code divides it among the atoms, and another division would give other shares.", "zero_of_the_shifts": "The blank only adds HfO₂ to HfO₂, which should shift nothing, yet its vacuum step lies 0.26 ± 0.05 V from that of the stack with no layer, for an unknown cause. So the zero of these shifts is unsure by about that much, and those from the blank were mostly more negative than the measured ones.", "threshold_shift_of_all_cells_V": {"mean": -0.335, "standard_error": 0.084, "cells": 124, "mean_from_the_stack_with_no_layer": -0.061}, "r2SCAN": {"vacuum_step_hafnia_less_silica_eV": -1.171, "slab_gap_eV": 2.256, "highest_filled_state_shares": {"Si": 0.0, "O": 0.94, "Hf": 0.06, "Mo": 0.0, "P": 0.0}, "lowest_empty_state_shares": {"Si": 0.01, "O": 0.36, "Hf": 0.03, "Mo": 0.6, "P": 0.0}, "threshold_shift_V": -0.761, "largest_force_left_eV_per_angstrom": 0.086, "dopants": {"Mo": {"effective_coordination_number": 3.72, "oxygen_bond_angstrom": 1.773, "share_of_its_oxygens_on_Si": 0.17, "share_of_its_oxygens_on_Hf": 0.44}, "P": {"effective_coordination_number": 3.86, "oxygen_bond_angstrom": 1.532, "share_of_its_oxygens_on_Si": 0.4, "share_of_its_oxygens_on_Hf": 0.27}}, "Si_O_Si_bridges": 43, "oxygens_on_one_Si": 10, "O_O_bonds": 0}, "structure_from_the_learned_potentials": {"cell_angstrom": [10.5, 10.5, 31.0], "elements": "Si O O O O Si Si O O O Si O Si O O Si Si O Si Si O O O O O O O Si O O Si O O O O O O O Si O Si Si O O Si O Si O O O O Si O O O O Si O O O Si O O Si O O Si O O Si Si Si O Hf Hf O O O O O O O O Hf O Hf O O O O O Hf O Hf O Hf O O O O O Hf Hf O O Hf Hf O O O O O Hf Hf O O O O Hf Hf O O O O Hf Hf O O O O Hf Hf O O Hf Hf O Hf Hf O O O Hf O O O Mo O O P P O P O Mo O O O O P Mo O O O O O Mo O O O O O O O", "tags": "000001011011011100101010101100101100001101100101011011011110000110100100221222121111112221212121122121112212111222111122122112111222222112212211111111111111111111111111111111", "positions_angstrom": [[2.89, 8.423, 6.015], [7.888, 6.806, 6.363], [8.286, 2.009, 7.341], [9.665, 8.575, 5.867], [4.387, 8.602, 5.439], [7.077, 3.946, 14.649], [6.776, 9.222, 8.896], [4.326, 3.848, 9.695], [8.045, 7.603, 12.867], [8.072, 8.752, 8.032], [3.469, 1.033, 12.025], [10.366, 4.863, 10.877], [1.938, 3.24, 7.082], [7.254, 0.16, 9.444], [1.588, 5.53, 13.16], [9.272, 5.816, 10.121], [1.843, 8.073, 8.556], [3.144, 2.26, 6.602], [0.254, 8.425, 10.9], [1.388, 6.0, 6.556], [6.03, 2.084, 10.766], [4.971, 0.527, 5.849], [2.083, 1.133, 12.914], [1.742, 9.541, 5.657], [7.924, 5.621, 11.028], [8.966, 5.626, 8.551], [9.774, 7.336, 10.245], [8.003, 5.972, 12.607], [0.643, 9.047, 8.014], [0.4, 2.81, 6.777], [9.948, 0.926, 10.348], [2.182, 4.626, 6.319], [2.233, 4.182, 11.201], [7.023, 5.025, 13.444], [7.006, 9.18, 5.604], [5.868, 2.868, 6.294], [1.496, 6.551, 8.088], [10.315, 5.756, 6.259], [0.918, 4.492, 12.062], [6.031, 8.542, 10.207], [8.16, 8.385, 6.438], [7.138, 0.908, 10.873], [4.431, 1.711, 13.196], [10.125, 0.452, 6.387], [8.85, 5.644, 6.928], [3.167, 1.832, 10.644], [0.329, 9.528, 6.477], [4.15, 10.163, 11.507], [4.987, 1.571, 8.353], [8.603, 1.554, 10.989], [9.548, 5.846, 13.239], [9.874, 1.693, 7.359], [10.098, 9.855, 10.6], [6.69, 10.332, 11.992], [2.157, 7.042, 5.579], [0.258, 8.174, 12.508], [5.516, 9.235, 11.638], [2.435, 7.744, 15.741], [1.733, 8.243, 10.175], [5.635, 9.435, 7.769], [4.702, 1.822, 6.76], [6.578, 3.609, 8.655], [3.113, 8.473, 7.632], [9.609, 7.515, 13.449], [0.602, 1.736, 11.136], [1.97, 3.516, 8.666], [2.841, 3.316, 10.027], [10.328, 1.296, 8.843], [8.047, 4.34, 6.463], [5.462, 2.747, 9.405], [7.188, 3.207, 7.185], [5.518, 9.542, 6.156], [3.507, 2.215, 23.733], [0.006, 0.745, 25.126], [1.841, 7.861, 19.893], [7.003, 2.215, 23.738], [5.252, 4.702, 25.503], [5.258, 7.144, 25.554], [3.596, 9.019, 19.839], [5.259, 9.952, 25.499], [9.981, 4.348, 16.672], [8.742, 9.096, 21.871], [10.222, 3.886, 19.487], [3.524, 10.262, 21.483], [0.323, 6.872, 16.987], [10.416, 4.766, 21.301], [0.004, 4.743, 23.546], [0.001, 7.466, 23.741], [0.012, 9.994, 23.542], [9.984, 1.175, 20.375], [1.759, 9.949, 25.497], [5.048, 7.59, 20.154], [3.504, 4.744, 23.547], [3.674, 4.755, 21.418], [0.005, 2.218, 23.74], [6.974, 4.665, 21.429], [1.766, 8.709, 21.833], [3.505, 7.464, 23.743], [8.753, 4.702, 25.502], [5.546, 6.697, 18.481], [7.009, 7.462, 23.735], [0.781, 4.979, 18.094], [8.78, 7.73, 20.201], [3.228, 6.555, 20.659], [1.759, 1.891, 25.549], [3.508, 0.745, 25.124], [6.776, 5.37, 17.828], [8.751, 7.147, 25.561], [7.258, 4.207, 19.452], [7.334, 1.102, 20.254], [5.196, 8.749, 21.937], [3.511, 9.989, 23.542], [7.005, 5.996, 25.13], [8.753, 3.332, 24.028], [5.319, 3.592, 21.95], [2.387, 6.448, 18.037], [3.822, 3.842, 19.667], [8.757, 3.475, 21.748], [7.004, 0.747, 25.129], [8.754, 8.582, 24.026], [5.136, 0.788, 21.561], [1.752, 4.699, 25.502], [8.759, 9.955, 25.494], [5.57, 6.035, 21.318], [8.653, 2.382, 19.705], [1.754, 8.58, 24.026], [6.948, 8.577, 20.039], [1.886, 0.809, 21.485], [8.526, 2.146, 17.636], [5.253, 1.896, 25.556], [5.254, 3.335, 24.028], [5.258, 8.58, 24.027], [1.749, 7.141, 25.555], [7.006, 9.992, 23.545], [0.0, 5.995, 25.131], [6.77, 10.157, 21.43], [1.759, 4.061, 21.811], [1.756, 3.333, 24.026], [3.502, 5.994, 25.133], [0.572, 6.191, 19.972], [8.753, 1.895, 25.555], [7.006, 4.74, 23.547], [0.206, 10.245, 21.443], [8.727, 9.201, 17.358], [10.466, 8.809, 19.97], [5.129, 4.156, 17.342], [8.896, 7.668, 16.694], [10.114, 0.808, 13.329], [5.184, 8.148, 12.779], [4.214, 2.689, 14.401], [1.788, 7.54, 17.066], [8.668, 6.093, 21.338], [2.632, 5.181, 14.292], [4.246, 1.536, 18.311], [4.068, 8.163, 14.382], [5.637, 3.239, 14.576], [7.406, 4.5, 16.104], [1.682, 8.756, 17.963], [5.141, 8.616, 15.586], [0.624, 1.648, 12.712], [3.803, 3.128, 18.0], [7.336, 7.083, 16.248], [3.77, 6.195, 14.149], [1.996, 3.449, 17.814], [8.275, 2.821, 14.533], [2.024, 4.967, 15.608], [9.285, 2.785, 16.148], [8.596, 6.624, 18.382], [3.344, 3.837, 13.731], [3.163, 9.523, 13.975], [0.098, 1.802, 15.857], [9.679, 7.994, 14.974], [0.536, 3.201, 13.031], [3.652, 2.234, 15.685]]}, "structure_after_r2SCAN": {"cell_angstrom": [10.5, 10.5, 31.0], "elements": "Si O O O O Si Si O O O Si O Si O O Si Si O Si Si O O O O O O O Si O O Si O O O O O O O Si O Si Si O O Si O Si O O O O Si O O O O Si O O O Si O O Si O O Si O O Si Si Si O Hf Hf O O O O O O O O Hf O Hf O O O O O Hf O Hf O Hf O O O O O Hf Hf O O Hf Hf O O O O O Hf Hf O O O O Hf Hf O O O O Hf Hf O O O O Hf Hf O O Hf Hf O Hf Hf O O O Hf O O O Mo O O P P O P O Mo O O O O P Mo O O O O O Mo O O O O O O O", "tags": "000001011011011100101010101100101100001101100101011011011110000110100100221222121111112221212121122121112212111222111122122112111222222112212211111111111111111111111111111111", "positions_angstrom": [[2.89, 8.423, 6.015], [7.888, 6.806, 6.363], [8.286, 2.009, 7.341], [9.665, 8.575, 5.867], [4.387, 8.602, 5.439], [7.223, 4.129, 14.531], [6.776, 9.222, 8.896], [4.34, 3.886, 9.638], [8.165, 7.815, 12.807], [8.072, 8.752, 8.032], [3.508, 1.127, 12.056], [10.442, 5.033, 10.893], [1.938, 3.24, 7.082], [7.262, 0.173, 9.425], [1.687, 5.685, 13.136], [9.327, 5.934, 10.095], [1.843, 8.073, 8.556], [3.144, 2.26, 6.602], [0.323, 8.503, 10.868], [1.388, 6.0, 6.556], [6.038, 2.112, 10.75], [4.971, 0.527, 5.849], [2.095, 1.203, 12.899], [1.742, 9.541, 5.657], [7.996, 5.788, 11.022], [8.966, 5.626, 8.551], [9.822, 7.463, 10.155], [8.066, 6.182, 12.589], [0.643, 9.047, 8.014], [0.4, 2.81, 6.777], [9.988, 1.009, 10.368], [2.182, 4.626, 6.319], [2.316, 4.324, 11.158], [7.036, 5.273, 13.402], [7.006, 9.18, 5.604], [5.868, 2.868, 6.294], [1.496, 6.551, 8.088], [10.315, 5.756, 6.259], [1.022, 4.643, 12.042], [6.037, 8.58, 10.223], [8.16, 8.385, 6.438], [7.164, 0.953, 10.836], [4.456, 1.911, 13.163], [10.125, 0.452, 6.387], [8.85, 5.644, 6.928], [3.186, 1.912, 10.667], [0.329, 9.528, 6.477], [4.201, 10.268, 11.516], [4.987, 1.571, 8.353], [8.617, 1.616, 10.955], [9.584, 6.008, 13.282], [9.874, 1.693, 7.359], [10.199, 9.957, 10.658], [6.743, 10.398, 11.982], [2.157, 7.042, 5.579], [0.386, 8.226, 12.46], [5.558, 9.319, 11.639], [2.514, 8.094, 15.525], [1.798, 8.284, 10.163], [5.635, 9.435, 7.769], [4.702, 1.822, 6.76], [6.578, 3.609, 8.655], [3.113, 8.473, 7.632], [9.709, 7.677, 13.427], [0.614, 1.898, 11.119], [1.97, 3.516, 8.666], [2.863, 3.376, 10.014], [10.328, 1.296, 8.843], [8.047, 4.34, 6.463], [5.455, 2.757, 9.392], [7.188, 3.207, 7.185], [5.518, 9.542, 6.156], [3.955, 2.562, 23.565], [0.454, 1.091, 24.958], [2.269, 8.166, 19.732], [7.45, 2.561, 23.569], [5.699, 5.049, 25.335], [5.705, 7.49, 25.386], [4.015, 9.305, 19.658], [5.706, 10.298, 25.331], [10.155, 4.734, 16.581], [9.176, 9.415, 21.71], [10.63, 4.186, 19.297], [3.963, 10.575, 21.298], [0.569, 7.256, 16.927], [10.86, 5.058, 21.108], [0.451, 5.089, 23.378], [0.449, 7.812, 23.572], [0.459, 10.34, 23.374], [10.44, 1.466, 20.15], [2.207, 10.295, 25.329], [5.477, 7.895, 19.975], [3.952, 5.09, 23.379], [4.12, 5.067, 21.266], [0.452, 2.564, 23.572], [7.424, 4.981, 21.274], [2.207, 9.021, 21.657], [3.952, 7.81, 23.575], [9.2, 5.049, 25.333], [5.871, 6.906, 18.329], [7.457, 7.808, 23.566], [1.145, 5.271, 17.863], [9.206, 8.029, 20.081], [3.657, 6.834, 20.445], [2.206, 2.237, 25.381], [3.955, 1.091, 24.956], [7.097, 5.583, 17.706], [9.198, 7.493, 25.393], [7.68, 4.475, 19.315], [7.792, 1.398, 20.109], [5.617, 9.065, 21.765], [3.958, 10.335, 23.374], [7.453, 6.342, 24.962], [9.201, 3.679, 23.86], [5.773, 3.919, 21.791], [2.719, 6.801, 17.796], [4.169, 3.976, 19.614], [9.203, 3.776, 21.575], [7.451, 1.093, 24.96], [9.202, 8.929, 23.857], [5.572, 1.098, 21.368], [2.2, 5.045, 25.334], [9.206, 10.302, 25.326], [6.014, 6.346, 21.136], [9.09, 2.676, 19.524], [2.202, 8.926, 23.857], [7.374, 8.86, 19.884], [2.319, 1.114, 21.315], [8.861, 2.42, 17.46], [5.7, 2.242, 25.388], [5.701, 3.681, 23.86], [5.705, 8.927, 23.859], [2.196, 7.487, 25.387], [7.453, 10.338, 23.377], [0.448, 6.341, 24.963], [7.201, 10.46, 21.263], [2.198, 4.389, 21.661], [2.203, 3.679, 23.858], [3.949, 6.34, 24.965], [0.998, 6.478, 19.783], [9.2, 2.242, 25.387], [7.454, 5.086, 23.378], [0.642, 10.563, 21.264], [8.881, 9.476, 17.265], [10.887, 9.093, 19.822], [5.492, 4.254, 17.328], [9.116, 7.934, 16.644], [10.127, 0.994, 13.31], [5.276, 8.248, 12.799], [4.352, 2.886, 14.375], [2.022, 7.905, 16.928], [9.119, 6.397, 21.206], [2.746, 5.406, 14.27], [4.448, 1.638, 18.258], [4.231, 8.416, 14.431], [5.807, 3.365, 14.471], [7.616, 4.658, 15.977], [2.039, 9.126, 17.807], [5.334, 8.647, 15.665], [0.667, 1.797, 12.695], [4.122, 3.266, 17.96], [7.599, 7.245, 16.167], [3.854, 6.428, 14.118], [2.359, 3.728, 17.71], [8.477, 3.089, 14.355], [2.107, 5.246, 15.588], [9.516, 3.162, 15.975], [8.905, 6.894, 18.305], [3.462, 4.05, 13.761], [3.621, 9.948, 14.066], [0.395, 2.284, 15.639], [9.845, 8.249, 14.905], [0.661, 3.35, 13.01], [3.854, 2.446, 15.687]]}, "run_times": ["melt and quench of 2 cells with the learned potential PET-MAD, 64 runs (174 atoms): 2,265 to 5,448 s each on 4 vCPUs (AMD EPYC, Intel Xeon).", "r²SCAN relaxation, 127 runs (174 atoms): 117 to 1,138 s each on 16 vCPUs (AMD EPYC, Intel Xeon).", "HSE06 single point, 4 runs (174 atoms): 547 to 857 s each on 16 vCPUs (AMD EPYC)."]}